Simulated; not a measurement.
{"formula": "Mg5AgIn4", "space_group": "P4/mmm", "property": "plasma frequency and Fermi velocity", "method": {"name": "r²SCAN", "program": "The DFT code and BoltzTraP2 26.3.1", "known_error": "In our tests on 28 metals, its plasma frequencies missed the measured ones by 13% in the median and were mostly too high, most of all in the magnets Fe and FeSn, at 1.7 and 2.6 times the measured."}, "notes": ["BoltzTraP2 interpolated the bands from 1554 irreducible k-points. The sums over the Fermi surface are at 300 K, without spin–orbit coupling. The plasma frequency is Drude's, unscreened. All electrons are taken to have one mean free path λ, which isn't calculated. Correlations that make electrons heavier are left out."], "caution": "The crystal's structure or ground state is in some doubt; see the notes after the results.", "values": {"plasma_frequency_eV": 7.92, "rms_fermi_velocity_1e5_m_per_s": 12.0, "resistivity_times_mean_free_path_1e-16_ohm_m2": 10.1, "lowest_plasma_frequency_eV": 7.04, "highest_plasma_frequency_eV": 8.32, "resistivity_times_mean_free_path_along_best_axis_1e-16_ohm_m2": 9.47, "resistivity_times_mean_free_path_along_worst_axis_1e-16_ohm_m2": 11.5}, "structure": {"cell": {"a": 3.231, "c": 20.894}, "sites": [["Mg", "1a", 0, 0, 0], ["Mg", "2g", 0, 0, 0.2094], ["Mg", "2g", 0, 0, 0.4173], ["Ag", "1d", 0.5, 0.5, 0.5], ["In", "2h", 0.5, 0.5, 0.1045], ["In", "2h", 0.5, 0.5, 0.3129]], "relaxed_in": "r²SCAN", "starting_structure": "a calculated one from the Alexandria database"}, "ground_state": {"method": "r²SCAN", "program": "dft", "energy_above_hull_meV_per_atom": 10, "magnetic_order": "none"}, "notes_on_the_results": {"notes": ["The plasma frequency is 8.32 eV in the ab plane and 7.04 along c, with a root mean square of 7.92. On their own k-mesh, these sums have 0.37 states per eV and atom at the Fermi level.", "The resistivity times λ is 9.47 × 10⁻¹⁶ Ω m² in the ab plane and 11.5 along c, with a harmonic mean of 10.1.", "The remaining notes are on the crystal's structure and ground state.", "The crystal's relaxation moved far from the starting structure.", "Learned potentials relaxed some other structures of this formula and put them higher, and DFT didn't calculate them, so one may still be lower."]}, "run_times": {"this_property": ["r²SCAN single point with band energies (10 atoms, 196 k-points, bands at 56 k-points): 26 s on 4 vCPUs (Intel Xeon).", "r²SCAN single point with band energies, 8 runs (10 atoms, 196 k-points): from 9 s (bands at 120 k-points) to 41 s (bands at 1,554 k-points) on 16 vCPUs (Intel Xeon), summing to 3.0 min.", "BoltzTraP2, band interpolation and Boltzmann transport, 5 runs (10 atoms, 8 bands): from 17 s (120 irreducible k-points) to 28 s (1,554 irreducible k-points) on 4 vCPUs (AMD EPYC), summing to 1.8 min.", "Together these used 56 vCPU-minutes."]}}